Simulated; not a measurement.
{"formula": "MgZr2Rh2", "space_group": "P4/mbm", "property": "relaxed structure and formation energy", "method": {"name": "r²SCAN", "program": "dft", "known_error": "On alloys and other crystals with few anions or none in our tests, it missed measured formation enthalpies by 0.05 eV per atom and volumes by 1.5% on average. Its competing phases and elements may have used any of our builds. Put on one zero, their energies agreed within 0.13 meV per atom in nine of ten, but about one magnetic run in fifty ended in another state."}, "notes": ["A learned potential took the relaxation's first steps, and DFT finished it. No distortion of lower symmetry was looked for, except any that an order of spins or orbitals brings, so the crystal may be unstable against one.", "The hull is built from a list of measured and predicted phases of these elements, in the same method. Most of those were relaxed by a learned potential and then loosely by DFT, which in a few left the potential's cell as it was.", "In our tests the cohesive energies of 22 transition metals missed by 0.4 eV per atom on average, and a compound carries its elements' errors in proportion.", "The states at the Fermi level are averaged over about 0.1 eV.", "The formation energy is relative to hcp Mg, ω-Zr (lower in r²SCAN than its usual form) and fcc Rh.", "Our list of phases has no other structure of this formula, so none was compared."], "structure": {"cell": {"a": 7.641, "c": 3.204}, "sites": [["Mg", "2a", 0, 0, 0], ["Zr", "4h", 0.1596, 0.6596, 0.5], ["Rh", "4g", 0.3617, 0.8617, 0]], "relaxed_in": "r²SCAN", "before_relaxation": {"source": "a calculated one from the Alexandria database", "space_group": "P4/mbm", "cell": {"a": 7.567, "c": 3.326}, "sites": [["Mg", "2a", 0, 0, 0], ["Zr", "4h", 0.1604, 0.6604, 0.5], ["Rh", "4g", 0.362, 0.862, 0]]}}, "values": {"formation_energy_eV_per_atom": -0.67, "energy_above_hull_meV_per_atom": 28, "cohesive_energy_eV_per_atom": 5.46, "band_gap_eV": 0.0, "states_at_fermi_level_per_eV_per_atom": 0.82, "unenhanced_sommerfeld_coefficient_mJ_per_K2_per_mol_of_atoms": 1.93, "density_g_per_cm3": 7.32, "volume_Å3_per_atom": 18.71, "magnetic_order": "none", "dimensions_of_bonding": 3, "is_polar": false, "nearest_neighbours_Å": {"Zr–Rh": 2.71, "Mg–Rh": 2.96}, "neighbours": {"Mg": "4 Rh at 2.96 Å, 2 Mg at 3.20 Å and 8 Zr at 3.29 Å", "Zr": "6 Rh (2 at 2.71 and 4 at 2.79 Å), 3 Zr (2 at 3.20 and 1 at 3.45 Å) and 4 Mg at 3.29 Å", "Rh": "6 Zr (2 at 2.71 and 4 at 2.79 Å), 2 Mg at 2.96 Å and 3 Rh (1 at 2.99 and 2 at 3.20 Å)"}, "lowest_mixture_of_other_formulas": [{"formula": "MgZrRh", "space_group": "Pnma", "share_of_atoms": 0.6, "formation_energy_eV_per_atom": -0.582, "structure_is_by_analogy": true}, {"formula": "ZrRh", "space_group": "Pnma", "share_of_atoms": 0.4, "formation_energy_eV_per_atom": -0.871, "structure_is_from": "the Materials Project"}], "energy_above_that_mixture_meV_per_atom": 28}, "notes_on_the_results": {"notes": ["No lower state came from starting with parallel or opposed spins. The relaxation ended with a net 0.13 μB in its cell of 10 atoms, which counts as only a trace, so the final run had no spin."]}, "run_times": {"relaxation_and_ground_state": ["The learned potential PET-MAD, first guess at the structure, which DFT may not use (10 atoms): 9 s on 4 vCPUs (AMD EPYC).", "r²SCAN single point, 13 runs (10 atoms): from 9 s (192 k-points, light settings) to 35 s (192 k-points, spin-polarised, light settings) on 4 vCPUs (AMD EPYC), summing to 4.6 min.", "r²SCAN single point, 3 runs (20 atoms, 96 k-points, spin-polarised, light settings): 9 to 18 s each on 16 vCPUs (AMD EPYC), summing to 38 s.", "r²SCAN relaxation, 2 runs (10 atoms, 192 k-points, spin-polarised, 5 steps): 19 to 21 s each on 16 vCPUs (AMD EPYC).", "r²SCAN single point with band energies (10 atoms, 252 k-points, bands at 138 k-points): 9 s on 16 vCPUs (AMD EPYC).", "Together these used 42 vCPU-minutes."]}}